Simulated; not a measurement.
{"reaction": "WCl5(AsH3) → WCl5 + AsH3", "what": "Loss of AsH3 from (arsine)pentachlorotungsten as a neutral molecule, in the gas", "ligands": {"AsH3": "arsine"}, "about": "Each species is calculated as one uncharged molecule in vacuum, in its lowest form found, whatever its form in a real solid, liquid or vapour. Molecules are chosen to fill series, and some have never been made.", "series": ["Loss of AsH3 from MCl5(AsH3) as a neutral molecule, in the gas", "Loss of L from WCl5L as a neutral molecule, in the gas"], "method": {"program": "The DFT code, in Gaussian basis sets, with all electrons and scalar relativity (X2C).", "structures": "Shapes, conformers and spins were searched with the learned potential OrbMol-v2. The lowest few of each spin were then relaxed in PBE0-D3(BJ), which also gave the harmonic vibrations. That used x2c-TZVPPall on C and H, and the energies' basis on other atoms.", "energies": "Single points on those structures, each with a search for lower electronic states, in x2c-TZVPPall (quadruple zeta from K on) with added diffuse functions, and with no counterpoise correction. Open shells are unrestricted, and so is a singlet where that lowers it. Each species has the spin that is lowest in ωB97M-V, which is the main method. ωB97M(2) is a double hybrid. Its second-order term can fail badly for a partly filled d shell, above all in the first row.", "CCSD(T)": "On restricted Hartree–Fock orbitals, in x2c-TZVPPall, plus MP2's change on going to x2c-QZVPPall with added diffuse functions. Hf to Hg instead have cc-pwCVTZ-PP and cc-pwCVQZ-PP, with core potentials. The valence is correlated, with any shells just under it, and the rest is frozen. It isn't extrapolated to a complete basis.", "thermal_terms": "An ideal gas at 1 bar, of rigid rotors with PBE0-D3(BJ)'s unscaled harmonic vibrations. The entropy of modes under about 100 cm⁻¹ is damped by Grimme's formula. Only one conformer counts, so entropies and free energies of floppy molecules are rough. All the methods share these terms, and the spin–orbit shift.", "charges_and_bond_orders": "Intrinsic charges and spin populations come from the DFT code's own form of intrinsic atomic orbitals, and bond orders are Wiberg–Mayer indices in similar orbitals.", "spin_orbit_coupling": "Its shift is that of self-consistent two-component PBE0, in a triple-zeta basis with spin–orbit core potentials on heavy atoms. A light degenerate radical has its first-order lowering instead, and a free F, Cl or Br atom has its hydride's shift plus that lowering (an atom's from the DFT code's built-in PBE atom)."}, "check_against_measurements": "On 25 measured binding enthalpies of neutral ligands (mostly CO on transition metals, and amines and ethers on group 13), ωB97M-V is off by a mean of 13 kJ/mol (12%), and misses the marks that were set beforehand. Its changes between like molecules are 52% off, and 23 of the 27 clear ones have the right sign. The other methods' mean errors are PBE0-D3(BJ) 14% (a miss), r²SCAN-D4 17% (a miss), ωB97M(2) 27% (a miss), CCSD(T) 9.9% on 18. CCSD(T)'s leaves out 2 cases with a free Cu atom or opposed spins, withheld by a rule made after this check showed that such values can be far off.", "check_of_the_search": "Of 139 random reactions that were searched again, with 2.5 times the effort and other random starts, 0 of 263 species and 2 of 32 saddles came out over 4 kJ/mol lower. The largest fall in a barrier was 41 kJ/mol (13%). The reaction enthalpies moved by a mean of 0.1 kJ/mol (0.04%). That leaves out 1 whose repeat hadn't ended.", "doubts": ["WCl5 has a degenerate ground state, whose spin–orbit lowering (about 13 kJ/mol to first order) is treated only roughly, and may be missed in part or wholly. Every method shares that error."], "products_less_reactants": {"enthalpy_at_298_K_kJ_per_mol": {"ωB97M-V": 46.1, "PBE0-D3(BJ)": 53.8, "r²SCAN-D4": 43.1, "ωB97M(2)": 55.7, "CCSD(T)": 48.7}, "agreement": "The 5 values agree on its sign. They span 13 kJ/mol, or 27% of ωB97M-V's.", "its_parts_kJ_per_mol": {"ωB97M-V electronic energy": 56.9, "spin–orbit shift": -3.2, "PBE0-D3(BJ) zero-point energy": -8.2, "heating to 298 K": 0.6}, "PBE0-D3(BJ)_entropy_at_298_K_J_per_mol_K": 145, "ωB97M-V_Gibbs_energy_at_1_bar_kJ_per_mol": {"298 K": 3, "500 K": -27, "700 K": -56}, "D3(BJ)_dispersion's_part_of_PBE0's_value_kJ_per_mol": 19.3}, "the_broken_bond_in_PBE0-D3(BJ)": {"ligand": "AsH3", "distances_Å": {"W–As": 2.687}, "bond_order": 0.46, "relaxed_force_constant_N_per_m": 87, "ligand's_intrinsic_charge_e": 0.28, "ligand's_Bader_charge_e": 0.23, "electronic_energy_to_part_the_unrelaxed_fragments_kJ_per_mol": 116, "their_relaxation_afterwards_kJ_per_mol": {"the rest": -40, "the ligand": -12}}, "ceilings_on_the_rate": {"method": "A rough ceiling, as no path was searched: the equilibrium constant, times the rate at which the two products would rejoin if every collision of hard spheres 5 Å across did so, and at most kT/h. A barrier to rejoining, a change of spin or the need to line up makes the real rate lower, perhaps by powers of ten. It's the forward rate alone, in the high-pressure limit, so a small molecule at a reactor's pressure can be far slower, and a surface far faster. The rates aren't checked against measurements, and an error of 10 kJ/mol changes one 8-fold at 300 °C. The methods share their entropies, whose error can be tenfold too, and isn't in the spread.", "200 °C": {"log10_of_the_rate_per_s": {"ωB97M-V": 12.2, "PBE0-D3(BJ)": 11.4, "r²SCAN-D4": 12.6, "ωB97M(2)": 11.2, "CCSD(T)": 11.9}, "spread_across_methods_in_powers_of_ten": 1.4, "in_ωB97M-V": {"set_by": "the products' parting", "ΔH_kJ_per_mol": 44, "log10_of_the_prefactor_of_exp(−ΔH/RT)_per_s": 17.1}}, "300 °C": {"log10_of_the_rate_per_s": {"ωB97M-V": 13.1, "PBE0-D3(BJ)": 12.4, "r²SCAN-D4": 13.1, "ωB97M(2)": 12.2, "CCSD(T)": 12.8}, "spread_across_methods_in_powers_of_ten": 0.9, "at the cap that kT/h sets": ["ωB97M-V", "r²SCAN-D4"]}, "400 °C": {"log10_of_the_rate_per_s": {"ωB97M-V": 13.1, "PBE0-D3(BJ)": 13.1, "r²SCAN-D4": 13.1, "ωB97M(2)": 12.9, "CCSD(T)": 13.1}, "spread_across_methods_in_powers_of_ten": 0.2, "at the cap that kT/h sets": ["ωB97M-V", "r²SCAN-D4", "CCSD(T)"]}}, "species": [{"species": "WCl5(AsH3)", "name": "(arsine)pentachlorotungsten", "formula": "H3AsCl5W", "spin": "doublet", "⟨S²⟩_in_ωB97M-V": 0.755, "starts_relaxed": {"by the learned potential": 32, "by DFT, until clearly higher": 1}, "in_PBE0-D3(BJ)": {"bonds_to_the_centre": [{"ligand": "Cl", "count": 2, "distances_Å": {"W–Cl": 2.321}, "bond_order": 0.83, "relaxed_force_constant_N_per_m": 200, "ligand's_intrinsic_charge_e": -0.35}, {"ligand": "Cl", "count": 1, "distances_Å": {"W–Cl": 2.29}, "bond_order": 0.91, "relaxed_force_constant_N_per_m": 196, "ligand's_intrinsic_charge_e": -0.27}, {"ligand": "Cl", "count": 1, "distances_Å": {"W–Cl": 2.276}, "bond_order": 0.95, "relaxed_force_constant_N_per_m": 218, "ligand's_intrinsic_charge_e": -0.25}, {"ligand": "Cl", "count": 1, "distances_Å": {"W–Cl": 2.259}, "bond_order": 0.97, "relaxed_force_constant_N_per_m": 260, "ligand's_intrinsic_charge_e": -0.25}, {"ligand": "AsH3", "count": 1, "distances_Å": {"W–As": 2.687}, "bond_order": 0.46, "relaxed_force_constant_N_per_m": 87, "ligand's_intrinsic_charge_e": 0.28}], "angles_degrees": {"As–W–Cl": [78, 81, 87, 89, 177], "Cl–W–Cl": [89, 90, 92, 99, 102, 159, 176]}, "centre's_charge_e": {"intrinsic": 1.18, "Bader": 2.27}, "centre's_intrinsic_spin_population": 0.85, "dipole_moment_D": 4.58, "highest_filled_level_eV": -6.7, "orbital_gap_eV": 2.42, "zero_point_energy_kJ_per_mol": 82.5, "entropy_at_298_K_J_per_mol_K": 485, "strongest_harmonic_infrared_bands_[cm⁻¹,km/mol]": [[353, 140], [366, 127], [379, 71], [889, 121], [2279, 72]], "atoms_Å": "W 0.000 0.000 0.000; Cl -0.759 2.116 -0.576; Cl -1.664 -0.940 -1.260; Cl 0.651 -2.115 0.691; Cl 1.051 0.888 1.812; Cl 1.633 0.077 -1.559; As -2.044 -0.110 1.740; H -3.359 0.407 1.241; H -2.467 -1.471 2.208; H -1.961 0.603 3.057"}}, {"species": "WCl5", "name": "tungsten pentachloride", "formula": "Cl5W", "spin": "doublet", "⟨S²⟩_in_ωB97M-V": 0.755, "starts_relaxed": {"by the learned potential": 16, "by DFT, until clearly higher": 6}, "in_PBE0-D3(BJ)": {"bonds_to_the_centre": [{"ligand": "Cl", "count": 2, "distances_Å": {"W–Cl": 2.3}, "bond_order": 0.88, "relaxed_force_constant_N_per_m": 226, "ligand's_intrinsic_charge_e": -0.32}, {"ligand": "Cl", "count": 2, "distances_Å": {"W–Cl": 2.233}, "bond_order": 1.04, "relaxed_force_constant_N_per_m": 250, "ligand's_intrinsic_charge_e": -0.21}, {"ligand": "Cl", "count": 1, "distances_Å": {"W–Cl": 2.219}, "bond_order": 1.07, "relaxed_force_constant_N_per_m": 264, "ligand's_intrinsic_charge_e": -0.18}], "angles_degrees": {"Cl–W–Cl": [89, 91, 116, 122, 177]}, "centre's_charge_e": {"intrinsic": 1.24, "Bader": 2.3}, "centre's_intrinsic_spin_population": 0.86, "dipole_moment_D": 0.67, "highest_filled_level_eV": -6.97, "orbital_gap_eV": 2.32, "zero_point_energy_kJ_per_mol": 17.0, "entropy_at_298_K_J_per_mol_K": 407, "strongest_harmonic_infrared_bands_[cm⁻¹,km/mol]": [[120, 22], [369, 156], [397, 149], [417, 9], [426, 81]], "atoms_Å": "W 0.000 0.000 0.000; Cl 0.737 0.326 -2.154; Cl -2.106 0.159 -0.725; Cl -0.787 -0.233 2.148; Cl 1.057 -1.947 0.122; Cl 0.979 1.917 0.596"}}, {"species": "AsH3", "name": "arsine", "formula": "H3As", "smiles": "[AsH3]", "spin": "singlet"}], "run_times": ["search over shapes, conformers and spins, with the learned potential OrbMol-v2, 3 runs (4 to 10 atoms): 15 to 34 s each on 4 vCPUs (AMD EPYC).", "PBE0-D3(BJ) relaxations and vibrations, in the DFT code (10 atoms): 1,587 s on 8 vCPUs (AMD EPYC).", "single points in four functionals, with PBE0's charges and bond orders, in the DFT code (10 atoms): 369 s on 8 vCPUs (AMD EPYC).", "PBE0-D3(BJ) relaxations and vibrations, in the DFT code, 2 runs (4 to 6 atoms): 25 to 1,772 s each on 4 vCPUs (AMD EPYC).", "single points in four functionals, with PBE0's charges and bond orders, in the DFT code, 2 runs (4 to 6 atoms): 11 to 186 s each on 4 vCPUs (AMD EPYC).", "PBE0 single points without and with spin–orbit coupling, in the DFT code (10 atoms): 211 s on 8 vCPUs (AMD EPYC).", "CCSD(T) in a triple-zeta basis, and MP2 in a quadruple-zeta one, in the DFT code, in which at least one calculation stopped for want of memory (10 atoms): 457 s on 16 vCPUs (AMD EPYC).", "CCSD(T) in a triple-zeta basis, and MP2 in a quadruple-zeta one, in the DFT code (10 atoms): 3,207 s on 32 vCPUs (AMD EPYC).", "PBE0 single points without and with spin–orbit coupling, in the DFT code, 2 runs (4 to 6 atoms): 3 to 89 s each on 4 vCPUs (AMD EPYC).", "CCSD(T) in a triple-zeta basis, and MP2 in a quadruple-zeta one, in the DFT code (6 atoms): 639 s on 16 vCPUs (AMD EPYC).", "CCSD(T) in a triple-zeta basis, and MP2 in a quadruple-zeta one, in the DFT code (4 atoms): 5 s on 4 vCPUs (AMD EPYC).", "PBE0-D3(BJ) single points of the two unrelaxed fragments, in the DFT code (6 atoms): 56 s on 4 vCPUs (AMD EPYC)."]}